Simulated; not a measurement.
{"formula": "La2MnIr2", "space_group": "Immm", "property": "magnetic ground state among collinear orders", "method": {"name": "r²SCAN", "program": "dft", "known_error": "On metals of V to Ni other than oxides and halides in our tests, it told rightly whether a magnet has a net moment or is an antiferromagnet in 82 of 96, made strong magnets' net moments 14% too large on average, and gave moments to 13 of 22 that have no magnetic order. Its competing phases and elements may have used any of our builds. Put on one zero, their energies agreed within 0.13 meV per atom in nine of ten, but about one magnetic run in fifty ended in another state."}, "notes": ["The moments are spins alone, and a site's is that within a sphere whose radius is about 0.4 of its atom's shortest bond.", "The values with spin–orbit coupling rest on a further run, with no atom moved and the spins started along c. All the others leave it out.", "Plain r²SCAN's moments in the antiferromagnetic metals that we tested were about right where the measured ones are large, but 1 to 2 μB too high where those are about 2 μB or less. Plain r²SCAN also gives moments, small or large, to many metals that have no magnetic order."], "caution": "Some of these results are doubtful; see the notes after them.", "values": {"magnetic_order": "antiferromagnetic", "kind_of_order_is_decided_in_this_method": true, "net_moment_μB_per_formula_unit": 0.0, "site_moments_μB": {"Mn": [3.8, -3.8]}, "with_spin_orbit": {"sizes_of_spin_moments_μB": {"Mn": 3.81}}, "without_it_on_the_same_k_points": {"sizes_of_spin_moments_μB": {"Mn": 3.81}}, "list_of_orders": [{"order": "the ground state's order (spins opposed in all of the Mn–Mn pairs at 4.25 Å, half at 5.73 Å and all at 5.95 Å)", "energy_meV_per_magnetic_atom": -85}, {"order": "spins opposed in all of the Mn–Mn pairs at 4.25 Å, half at 5.73 Å and none at 5.95 Å", "energy_meV_per_magnetic_atom": -72}, {"order": "spins opposed in none of the Mn–Mn pairs at 4.25 Å, half at 5.73 Å and all at 5.95 Å", "energy_meV_per_magnetic_atom": -20}, {"order": "parallel spins", "energy_meV_per_magnetic_atom": 0}]}, "structure": {"cell": {"a": 4.283, "b": 5.894, "c": 8.815}, "sites": [["La", "4i", 0, 0, 0.3037], ["Mn", "2b", 0, 0.5, 0.5], ["Ir", "4g", 0, 0.2505, 0]], "relaxed_in": "r²SCAN", "starting_structure": "a calculated one from the Alexandria database"}, "ground_state": {"method": "r²SCAN", "program": "dft", "energy_above_hull_meV_per_atom": 4}, "notes_on_the_results": {"notes": ["By their coarse meshes of k-points, the list's energies can be several meV off.", "Spins are opposed in all of the Mn–Mn pairs at 4.28 Å and in half at 5.72 Å. The spins form alternating (110) layers, 3.5 Å apart.", "This is the lowest state found from five collinear starts. The list's distances and energies, per Mn, are from rougher runs with fewer k-points, on the structure relaxed from parallel spins. With the two compared states relaxed and with the full k-points, this state lies 89 meV per Mn below parallel spins. The list leaves out further states, from +9.1 up.", "In its magnetic order, a distortion strains the crystal by up to 0.6% and shifts atoms by up to 0.02 Å, which is averaged out in the structure that is given."]}}